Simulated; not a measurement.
{"material": "amorphous Al₀.₈Sr₀.₂O₁.₀₂N₀.₂₅ on InP", "family": "amorphous insulators on silicon, germanium and other cubic channels", "design": {"channel": "InP", "host": "Al", "guest": "Sr", "share": 0.2, "nitrogen": 0.2}, "what": "one periodic stack of amorphous Al₀.₈Sr₀.₂O₁.₀₂N₀.₂₅ and InP(001), with two interfaces", "formula": "Al60In48Sr15N22O84P40", "method": "A stack is periodic, with two abrupt interfaces on InP(001), and has no native oxide, interlayer, hydrogen or fixed charge. Both of the channel's faces end in In. The insulator has just enough extra anions to take the electrons of the faces' cut bonds. The insulator was melted and quenched between the faces by the learned potential PET-MAD, with every mass set to 25 u, under restraints that keep the channel whole, its back bonds free of anions, the anions apart and the film unpolarised. Then r²SCAN relaxed it for up to about eight steps at one k-point, with the channel's inner planes held, and lined up the two sides by the potentials at their atoms. The insulator's edges are medians over 6 cells of the glass alone, which PET-MAD quenched and r²SCAN relaxed. They are from PBE0 with 1/ε∞ of exact exchange, in one snapshot of PET-MAD's zero-point and 300 K vibrations. The channel's edges are HSE06's at r²SCAN's lattice, with the valence edge raised as spin–orbit coupling raises r²SCAN's. The code is our DFT code, but for the channel's lattice and spin–orbit shift and the glass's ε∞, which are VASP's.", "check_against_measurements": {"summary": "This method failed its check, against internal photoemission from one group on 12 channels and photoemission from seven groups on silicon. Between channels, a change in the insulator's conduction edge over the channel's valence edge was 0.68 eV off (root mean square), where 0.5 was allowed and predicting no change gives 0.70. A change of insulator was 0.69 eV off for electrons, against 0.64, and 0.87 for holes, against 0.92. Without silica, both were about twice as far off as predicting no change. Against internal photoemission, the conduction edges of insulators other than silica lay 0.5 eV too low on silicon, on average, and 0.5 eV too high on germanium. Barriers for holes were 0.7 eV too high on average, and Al₂O₃'s and HfO₂'s on silicon 0.9 to 2.3 eV too high. Nine of the alloy channels weren't compared, SiGe among them. The channel's gap, which the barrier for electrons subtracts, is unchecked, as are the density, the permittivity and the bonds.", "properties": {}}, "caveats": ["The potential feels no long-range field, and it sets where the ions near the interface end up, and so the interface's dipole. Melting eight pairs again in r²SCAN moved their mean barriers by up to 0.7 eV, and the standard errors leave that out.", "A stack has a gap if r²SCAN gives it over 0.3 eV at its one k-point. The others are averaged in, and the mean is unsound if they are the majority.", "By our own rule, a cell is partly crystallised if its cations' strongest Bragg peak is over half a perfect crystal's. Glassy ones have 0.15 to 0.4 of it, and some lie between.", "The hybrid's gaps of these glasses can miss those of real films by about 2 eV either way. Silica's is 9.9 eV against a measured 8.9 (Afanas'ev and Stesmans, 2000)."], "against_photoemission": "This very pair wasn't compared. In the check's Al₂O₃ on InP, the insulator's conduction edge over the channel's valence edge is within 0.1 eV of one group's measured value, and the barrier for holes is 1.08 eV above what follows from that group's gap of the insulator. Nitrogen moves the valence edge, and this design may miss by another amount.", "this_stack": {"electron_barrier_ev": 1.933, "hole_barrier_ev": 2.231, "r2scan_gap_at_one_k_point_ev": 1.654}, "mean_of_all_stacks": {"electron_barrier_ev": 2.385, "hole_barrier_ev": 1.777, "percent_with_a_gap": 80.0}, "partly_crystallised": false, "strongest_bragg_peak_of_the_cations": 0.125, "mean_atom_of_the_channel_faces": {"bonds_to_insulator_anions": 2.125, "bonds_to_insulator_cations": 0.375, "bonds_along_the_face": 0.0, "share_with_under_four_bonds": 0.125}, "largest_force_left_ev_angstrom": 0.056, "quench_ps": 13.8, "structure_from_learned_potential": {"lattice_angstrom": [[11.81, 0.0, 0.0], [0.0, 11.81, 0.0], [0.0, 0.0, 35.191]], "sites_fractional": [["In", 0.0021, 0.0025, 0.4189], ["In", 0.2321, 0.2009, 0.424], ["In", 0.9804, 0.497, 0.4141], ["In", 0.2173, 0.7285, 0.4173], ["In", 0.5525, 0.0288, 0.4221], ["In", 0.7521, 0.2646, 0.4128], ["In", 0.4814, 0.4875, 0.4055], ["In", 0.7728, 0.7443, 0.4409], ["P", 0.1316, 0.3683, 0.3823], ["P", 0.3824, 0.1155, 0.3805], ["P", 0.1241, 0.8769, 0.3751], ["P", 0.369, 0.6398, 0.3756], ["P", 0.6182, 0.3728, 0.3702], ["P", 0.8795, 0.1282, 0.3765], ["P", 0.6459, 0.872, 0.3835], ["P", 0.8615, 0.6367, 0.3794], ["In", 0.006, 0.2529, 0.3358], ["In", 0.2545, 0.0007, 0.3354], ["In", 0.995, 0.7496, 0.3357], ["In", 0.2456, 0.4963, 0.3358], ["In", 0.4894, 0.2408, 0.3337], ["In", 0.7511, 0.9983, 0.3367], ["In", 0.5128, 0.7654, 0.3374], ["In", 0.752, 0.506, 0.3348], ["P", 0.125, 0.125, 0.2936], ["P", 0.375, 0.375, 0.2936], ["P", 0.125, 0.625, 0.2936], ["P", 0.375, 0.875, 0.2936], ["P", 0.625, 0.125, 0.2936], ["P", 0.875, 0.375, 0.2936], ["P", 0.625, 0.625, 0.2936], ["P", 0.875, 0.875, 0.2936], ["In", 0.0, 0.0, 0.2517], ["In", 0.25, 0.25, 0.2517], ["In", 0.0, 0.5, 0.2517], ["In", 0.25, 0.75, 0.2517], ["In", 0.5, 0.0, 0.2517], ["In", 0.75, 0.25, 0.2517], ["In", 0.5, 0.5, 0.2517], ["In", 0.75, 0.75, 0.2517], ["P", 0.125, 0.375, 0.2097], ["P", 0.375, 0.125, 0.2097], ["P", 0.125, 0.875, 0.2097], ["P", 0.375, 0.625, 0.2097], ["P", 0.625, 0.375, 0.2097], ["P", 0.875, 0.125, 0.2097], ["P", 0.625, 0.875, 0.2097], ["P", 0.875, 0.625, 0.2097], ["In", 0.0, 0.25, 0.1678], ["In", 0.25, 0.0, 0.1678], ["In", 0.0, 0.75, 0.1678], ["In", 0.25, 0.5, 0.1678], ["In", 0.5, 0.25, 0.1678], ["In", 0.75, 0.0, 0.1678], ["In", 0.5, 0.75, 0.1678], ["In", 0.75, 0.5, 0.1678], ["P", 0.125, 0.125, 0.1258], ["P", 0.375, 0.375, 0.1258], ["P", 0.125, 0.625, 0.1258], ["P", 0.375, 0.875, 0.1258], ["P", 0.625, 0.125, 0.1258], ["P", 0.875, 0.375, 0.1258], ["P", 0.625, 0.625, 0.1258], ["P", 0.875, 0.875, 0.1258], ["In", 0.9935, 0.009, 0.0845], ["In", 0.2507, 0.2524, 0.0835], ["In", 0.0015, 0.5059, 0.082], ["In", 0.25, 0.7472, 0.0843], ["In", 0.5025, 0.9996, 0.0862], ["In", 0.7487, 0.2531, 0.0814], ["In", 0.5003, 0.4968, 0.0841], ["In", 0.7539, 0.751, 0.0846], ["P", 0.1406, 0.3888, 0.0387], ["P", 0.3828, 0.1242, 0.0445], ["P", 0.13, 0.8847, 0.0442], ["P", 0.3635, 0.6115, 0.0428], ["P", 0.6199, 0.3817, 0.0382], ["P", 0.8643, 0.1169, 0.0409], ["P", 0.6444, 0.8965, 0.0441], ["P", 0.885, 0.6444, 0.0387], ["In", 0.9972, 0.2567, 0.0116], ["In", 0.2471, 0.0107, 0.0028], ["In", 0.9819, 0.8126, 0.9992], ["In", 0.2934, 0.4497, 0.9869], ["In", 0.5121, 0.224, 0.997], ["In", 0.7285, 0.9957, 0.9772], ["In", 0.5168, 0.7452, 0.0258], ["In", 0.7654, 0.505, 0.0012], ["N", 0.4059, 0.5067, 0.8734], ["Al", 0.5341, 0.5956, 0.8726], ["Al", 0.2141, 0.7215, 0.9398], ["O", 0.9188, 0.8533, 0.4451], ["Al", 0.1071, 0.5254, 0.4851], ["N", 0.4152, 0.3881, 0.5333], ["O", 0.551, 0.6605, 0.9758], ["O", 0.2248, 0.1914, 0.8988], ["O", 0.0701, 0.0085, 0.533], ["Sr", 0.7015, 0.1077, 0.5111], ["Al", 0.7579, 0.0112, 0.6013], ["O", 0.56, 0.9086, 0.8486], ["Sr", 0.3419, 0.7172, 0.5988], ["Al", 0.8887, 0.2583, 0.891], ["Sr", 0.2749, 0.1361, 0.7875], ["Al", 0.9179, 0.6519, 0.5271], ["Al", 0.297, 0.7123, 0.7707], ["O", 0.691, 0.0794, 0.7775], ["Al", 0.2726, 0.5456, 0.8952], ["O", 0.2648, 0.0473, 0.682], ["Al", 0.4156, 0.0391, 0.6797], ["O", 0.7345, 0.7589, 0.8949], ["Al", 0.0303, 0.777, 0.4677], ["Al", 0.5711, 0.0192, 0.7546], ["O", 0.4242, 0.7541, 0.7939], ["Al", 0.2652, 0.6316, 0.6827], ["Al", 0.7418, 0.5824, 0.5919], ["Al", 0.4936, 0.2778, 0.5578], ["O", 0.4718, 0.1316, 0.5438], ["Sr", 0.1389, 0.8693, 0.6955], ["Al", 0.7612, 0.9457, 0.782], ["Al", 0.0641, 0.5947, 0.6507], ["N", 0.6576, 0.1651, 0.9647], ["N", 0.7921, 0.7303, 0.7141], ["N", 0.3014, 0.7404, 0.7202], ["Al", 0.9257, 0.8363, 0.8143], ["Sr", 0.5386, 0.5839, 0.511], ["O", 0.1756, 0.6986, 0.6478], ["Al", 0.8952, 0.788, 0.6059], ["Al", 0.5264, 0.001, 0.5717], ["Al", 0.1121, 0.5019, 0.5724], ["O", 0.1796, 0.2836, 0.6501], ["Al", 0.6515, 0.7236, 0.9372], ["Sr", 0.5444, 0.5218, 0.6876], ["O", 0.0459, 0.5589, 0.532], ["Al", 0.0744, 0.3273, 0.6193], ["Al", 0.5521, 0.8615, 0.4999], ["Al", 0.9802, 0.1898, 0.8276], ["Al", 0.5053, 0.8769, 0.8022], ["O", 0.7917, 0.4393, 0.5853], ["O", 0.3293, 0.5664, 0.7845], ["O", 0.2115, 0.4221, 0.4901], ["O", 0.0427, 0.7081, 0.7298], ["O", 0.1216, 0.142, 0.9737], ["N", 0.1714, 0.511, 0.69], ["N", 0.0108, 0.0956, 0.6958], ["Sr", 0.934, 0.8172, 0.9079], ["Al", 0.8797, 0.4399, 0.6274], ["O", 0.4267, 0.788, 0.5161], ["Al", 0.1605, 0.1286, 0.7077], ["N", 0.9046, 0.9476, 0.9676], ["Al", 0.7456, 0.3687, 0.5436], ["Al", 0.0791, 0.8575, 0.5471], ["O", 0.3904, 0.9432, 0.5786], ["Al", 0.8511, 0.6455, 0.6766], ["O", 0.5659, 0.7374, 0.6982], ["O", 0.7482, 0.5914, 0.9477], ["Al", 0.4269, 0.3932, 0.8379], ["O", 0.655, 0.5141, 0.8806], ["Al", 0.0307, 0.4721, 0.8704], ["Al", 0.7854, 0.2581, 0.9561], ["O", 0.4368, 0.4665, 0.4592], ["O", 0.1018, 0.5213, 0.769], ["O", 0.9512, 0.5389, 0.6891], ["O", 0.8627, 0.6164, 0.4818], ["N", 0.3673, 0.2998, 0.9638], ["O", 0.3385, 0.7985, 0.9535], ["Sr", 0.7465, 0.5468, 0.8158], ["Al", 0.6529, 0.7344, 0.7384], ["Al", 0.9927, 0.0533, 0.7485], ["Al", 0.4095, 0.0995, 0.4973], ["N", 0.1045, 0.1149, 0.4553], ["Al", 0.2138, 0.4843, 0.8023], ["O", 0.9601, 0.159, 0.781], ["Al", 0.2323, 0.3634, 0.6902], ["O", 0.905, 0.5407, 0.8823], ["Al", 0.4925, 0.6075, 0.7937], ["Al", 0.1665, 0.055, 0.878], ["N", 0.6297, 0.8695, 0.7653], ["Al", 0.1675, 0.2952, 0.866], ["Al", 0.426, 0.7706, 0.6895], ["O", 0.5422, 0.0574, 0.7084], ["O", 0.911, 0.1827, 0.9369], ["Sr", 0.2653, 0.1174, 0.6118], ["O", 0.1112, 0.55, 0.8357], ["O", 0.9957, 0.7764, 0.5168], ["O", 0.0609, 0.0088, 0.9079], ["O", 0.6328, 0.7544, 0.4758], ["O", 0.2894, 0.0142, 0.51], ["Sr", 0.4452, 0.9262, 0.9132], ["Al", 0.0592, 0.6436, 0.7987], ["N", 0.837, 0.6879, 0.5689], ["O", 0.7122, 0.4779, 0.5116], ["Al", 0.333, 0.8873, 0.5354], ["O", 0.3755, 0.3905, 0.6809], ["O", 0.6037, 0.6093, 0.7595], ["Al", 0.9492, 0.1442, 0.6518], ["O", 0.1448, 0.8724, 0.4688], ["O", 0.7854, 0.8815, 0.8294], ["O", 0.2162, 0.7015, 0.8875], ["Sr", 0.6544, 0.1846, 0.6615], ["N", 0.7735, 0.3432, 0.9121], ["Sr", 0.6526, 0.1416, 0.8409], ["O", 0.7785, 0.5559, 0.6426], ["O", 0.8527, 0.3163, 0.5134], ["Al", 0.837, 0.4519, 0.4819], ["O", 0.8558, 0.3518, 0.9889], ["O", 0.4924, 0.2678, 0.8532], ["O", 0.9941, 0.4364, 0.4711], ["O", 0.64, 0.2742, 0.5549], ["O", 0.2557, 0.5364, 0.5784], ["Sr", 0.0508, 0.2711, 0.5067], ["O", 0.2654, 0.3564, 0.8251], ["Al", 0.179, 0.8079, 0.851], ["N", 0.5095, 0.9982, 0.4778], ["O", 0.0776, 0.7491, 0.9535], ["O", 0.1462, 0.0325, 0.7492], ["O", 0.9298, 0.2991, 0.6391], ["O", 0.5228, 0.4681, 0.809], ["O", 0.8563, 0.1572, 0.8553], ["N", 0.9105, 0.9161, 0.7656], ["Sr", 0.6661, 0.8954, 0.6726], ["O", 0.215, 0.8161, 0.5533], ["N", 0.0081, 0.32, 0.8599], ["O", 0.167, 0.4355, 0.8935], ["O", 0.5145, 0.7, 0.9087], ["Al", 0.9818, 0.0368, 0.5745], ["O", 0.8186, 0.0792, 0.6422], ["O", 0.0319, 0.8384, 0.8484], ["O", 0.4382, 0.159, 0.6513], ["N", 0.0985, 0.6422, 0.4501], ["O", 0.4518, 0.0093, 0.7846], ["O", 0.1514, 0.345, 0.5716], ["Sr", 0.5443, 0.3474, 0.9131], ["O", 0.2184, 0.2564, 0.726], ["N", 0.027, 0.486, 0.6147], ["Al", 0.0632, 0.5584, 0.7228], ["Al", 0.7808, 0.4993, 0.9075], ["O", 0.9996, 0.8879, 0.5887], ["O", 0.1817, 0.7425, 0.8028], ["O", 0.6161, 0.6556, 0.5793], ["O", 0.39, 0.3046, 0.5988], ["N", 0.6242, 0.9064, 0.5447], ["O", 0.1277, 0.1455, 0.8387], ["Al", 0.3069, 0.3992, 0.5696], ["O", 0.0415, 0.131, 0.608], ["O", 0.8124, 0.4157, 0.4337], ["O", 0.5937, 0.6819, 0.834], ["Al", 0.2644, 0.1881, 0.9476], ["O", 0.615, 0.0549, 0.6077], ["Al", 0.1541, 0.0075, 0.4886], ["O", 0.6269, 0.8692, 0.9511], ["Al", 0.9991, 0.064, 0.9484], ["Al", 0.6926, 0.7901, 0.5715], ["Al", 0.4242, 0.6741, 0.9492], ["O", 0.4362, 0.8984, 0.6648], ["Al", 0.354, 0.3749, 0.4869], ["O", 0.3985, 0.6467, 0.6598], ["Al", 0.6701, 0.8072, 0.854], ["O", 0.9512, 0.7118, 0.6451], ["O", 0.3258, 0.0526, 0.9523], ["Al", 0.4417, 0.3081, 0.6469], ["N", 0.7611, 0.8597, 0.6131], ["O", 0.5794, 0.3594, 0.649], ["Al", 0.9095, 0.7603, 0.7467], ["O", 0.2489, 0.9374, 0.8625], ["N", 0.2959, 0.5822, 0.9463], ["N", 0.9135, 0.6902, 0.7953], ["O", 0.3495, 0.2247, 0.474], ["O", 0.6675, 0.1507, 0.4446], ["O", 0.8423, 0.0612, 0.563]]}, "structure_after_r2scan": {"lattice_angstrom": [[11.81, 0.0, 0.0], [0.0, 11.81, 0.0], [0.0, 0.0, 35.191]], "sites_fractional": [["In", 0.9973, 0.9911, 0.4176], ["In", 0.2248, 0.1923, 0.4238], ["In", 0.9782, 0.4916, 0.414], ["In", 0.2148, 0.7236, 0.4194], ["In", 0.5449, 0.0217, 0.4212], ["In", 0.7454, 0.2567, 0.4129], ["In", 0.4787, 0.4806, 0.4056], ["In", 0.7641, 0.7349, 0.4379], ["P", 0.1301, 0.3635, 0.3825], ["P", 0.3785, 0.1122, 0.3802], ["P", 0.1245, 0.8701, 0.3752], ["P", 0.3685, 0.6369, 0.3771], ["P", 0.6158, 0.3681, 0.3697], ["P", 0.8773, 0.1239, 0.3769], ["P", 0.6432, 0.8683, 0.3828], ["P", 0.8595, 0.6306, 0.3787], ["In", 0.0038, 0.2506, 0.3361], ["In", 0.2517, 0.9975, 0.3352], ["In", 0.9928, 0.7467, 0.3357], ["In", 0.2446, 0.4946, 0.3364], ["In", 0.486, 0.2378, 0.3335], ["In", 0.7489, 0.9961, 0.3365], ["In", 0.5099, 0.7619, 0.3373], ["In", 0.7489, 0.5018, 0.3346], ["P", 0.125, 0.125, 0.2936], ["P", 0.375, 0.375, 0.2936], ["P", 0.125, 0.625, 0.2936], ["P", 0.375, 0.875, 0.2936], ["P", 0.625, 0.125, 0.2936], ["P", 0.875, 0.375, 0.2936], ["P", 0.625, 0.625, 0.2936], ["P", 0.875, 0.875, 0.2936], ["In", 0.0, 0.0, 0.2517], ["In", 0.25, 0.25, 0.2517], ["In", 0.0, 0.5, 0.2517], ["In", 0.25, 0.75, 0.2517], ["In", 0.5, 0.0, 0.2517], ["In", 0.75, 0.25, 0.2517], ["In", 0.5, 0.5, 0.2517], ["In", 0.75, 0.75, 0.2517], ["P", 0.125, 0.375, 0.2097], ["P", 0.375, 0.125, 0.2097], ["P", 0.125, 0.875, 0.2097], ["P", 0.375, 0.625, 0.2097], ["P", 0.625, 0.375, 0.2097], ["P", 0.875, 0.125, 0.2097], ["P", 0.625, 0.875, 0.2097], ["P", 0.875, 0.625, 0.2097], ["In", 0.0, 0.25, 0.1678], ["In", 0.25, 0.0, 0.1678], ["In", 0.0, 0.75, 0.1678], ["In", 0.25, 0.5, 0.1678], ["In", 0.5, 0.25, 0.1678], ["In", 0.75, 0.0, 0.1678], ["In", 0.5, 0.75, 0.1678], ["In", 0.75, 0.5, 0.1678], ["P", 0.125, 0.125, 0.1258], ["P", 0.375, 0.375, 0.1258], ["P", 0.125, 0.625, 0.1258], ["P", 0.375, 0.875, 0.1258], ["P", 0.625, 0.125, 0.1258], ["P", 0.875, 0.375, 0.1258], ["P", 0.625, 0.625, 0.1258], ["P", 0.875, 0.875, 0.1258], ["In", 0.9958, 0.0053, 0.0843], ["In", 0.2506, 0.2506, 0.0837], ["In", 0.0009, 0.5046, 0.082], ["In", 0.2557, 0.7415, 0.0834], ["In", 0.502, 0.9977, 0.0868], ["In", 0.7489, 0.2505, 0.0813], ["In", 0.4982, 0.501, 0.0823], ["In", 0.7546, 0.7464, 0.0847], ["P", 0.1357, 0.3814, 0.0385], ["P", 0.3754, 0.1148, 0.0447], ["P", 0.1248, 0.8736, 0.0442], ["P", 0.3696, 0.6169, 0.039], ["P", 0.6138, 0.3714, 0.0381], ["P", 0.862, 0.11, 0.0414], ["P", 0.6447, 0.8936, 0.0464], ["P", 0.8774, 0.6328, 0.0376], ["In", 0.9937, 0.2471, 0.0106], ["In", 0.2407, 0.9992, 0.0032], ["In", 0.9764, 0.7973, 0.9994], ["In", 0.2864, 0.4311, 0.9871], ["In", 0.5059, 0.209, 0.9972], ["In", 0.7229, 0.9774, 0.9818], ["In", 0.5254, 0.7534, 0.0131], ["In", 0.759, 0.4884, 0.0002], ["N", 0.3926, 0.4825, 0.8725], ["Al", 0.5194, 0.5731, 0.8712], ["Al", 0.2002, 0.6968, 0.9389], ["O", 0.9125, 0.8412, 0.4436], ["Al", 0.1014, 0.5123, 0.4847], ["N", 0.408, 0.3723, 0.533], ["O", 0.5381, 0.6201, 0.9725], ["O", 0.2145, 0.1674, 0.8971], ["O", 0.0617, 0.9926, 0.5326], ["Sr", 0.692, 0.0912, 0.5101], ["Al", 0.7474, 0.9915, 0.6004], ["O", 0.5441, 0.885, 0.8469], ["Sr", 0.3293, 0.6965, 0.5976], ["Al", 0.8749, 0.2338, 0.8898], ["Sr", 0.2614, 0.1142, 0.7856], ["Al", 0.9094, 0.6369, 0.5261], ["Al", 0.283, 0.6868, 0.7694], ["O", 0.6763, 0.054, 0.7775], ["Al", 0.2581, 0.5197, 0.8941], ["O", 0.2509, 0.0241, 0.6803], ["Al", 0.402, 0.0153, 0.6784], ["O", 0.7156, 0.7468, 0.8959], ["Al", 0.0205, 0.7626, 0.467], ["Al", 0.5573, 0.995, 0.7536], ["O", 0.4106, 0.7277, 0.7925], ["Al", 0.2528, 0.6066, 0.6808], ["Al", 0.7324, 0.5632, 0.5901], ["Al", 0.485, 0.2596, 0.5568], ["O", 0.463, 0.113, 0.543], ["Sr", 0.1264, 0.844, 0.6946], ["Al", 0.747, 0.9206, 0.7808], ["Al", 0.0525, 0.5685, 0.6493], ["N", 0.6518, 0.1444, 0.9663], ["N", 0.7793, 0.7065, 0.713], ["N", 0.2888, 0.714, 0.7188], ["Al", 0.9114, 0.8109, 0.8135], ["Sr", 0.5288, 0.5685, 0.5098], ["O", 0.1632, 0.6741, 0.646], ["Al", 0.8853, 0.7688, 0.6052], ["Al", 0.5172, 0.9811, 0.5703], ["Al", 0.1011, 0.4798, 0.5715], ["O", 0.1664, 0.2611, 0.6482], ["Al", 0.6385, 0.6916, 0.9364], ["Sr", 0.5324, 0.4986, 0.6851], ["O", 0.0377, 0.544, 0.5316], ["Al", 0.0601, 0.2988, 0.6167], ["Al", 0.5428, 0.845, 0.4975], ["Al", 0.9663, 0.1632, 0.8268], ["Al", 0.4912, 0.851, 0.8003], ["O", 0.7815, 0.4199, 0.5832], ["O", 0.316, 0.5408, 0.783], ["O", 0.2045, 0.4073, 0.4892], ["O", 0.03, 0.6833, 0.7291], ["O", 0.1135, 0.1267, 0.9727], ["N", 0.1576, 0.4874, 0.6878], ["N", 0.9971, 0.0735, 0.695], ["Sr", 0.918, 0.8016, 0.9084], ["Al", 0.8668, 0.4173, 0.6258], ["O", 0.4161, 0.7718, 0.513], ["Al", 0.147, 0.1046, 0.7064], ["N", 0.8959, 0.9307, 0.9682], ["Al", 0.7362, 0.3522, 0.5408], ["Al", 0.0695, 0.8416, 0.5464], ["O", 0.3818, 0.9226, 0.5773], ["Al", 0.8394, 0.6223, 0.6753], ["O", 0.5532, 0.7128, 0.6966], ["O", 0.7424, 0.5693, 0.9459], ["Al", 0.4141, 0.3683, 0.8371], ["O", 0.6416, 0.4946, 0.8803], ["Al", 0.0172, 0.4457, 0.8686], ["Al", 0.7771, 0.2386, 0.9557], ["O", 0.4297, 0.4499, 0.4583], ["O", 0.0895, 0.4955, 0.7673], ["O", 0.9379, 0.5148, 0.6882], ["O", 0.8565, 0.6044, 0.4804], ["N", 0.3588, 0.2806, 0.9629], ["O", 0.3268, 0.772, 0.9521], ["Sr", 0.7318, 0.5223, 0.814], ["Al", 0.6396, 0.7098, 0.7369], ["Al", 0.9791, 0.0292, 0.7475], ["Al", 0.4008, 0.0835, 0.4964], ["N", 0.0987, 0.1015, 0.4547], ["Al", 0.2005, 0.4589, 0.8008], ["O", 0.946, 0.1352, 0.7799], ["Al", 0.2187, 0.3397, 0.6882], ["O", 0.8911, 0.5142, 0.8798], ["Al", 0.4776, 0.5808, 0.7918], ["Al", 0.1531, 0.0313, 0.8771], ["N", 0.6153, 0.8452, 0.7637], ["Al", 0.1537, 0.2699, 0.8646], ["Al", 0.4131, 0.746, 0.6882], ["O", 0.5285, 0.0338, 0.7073], ["O", 0.9007, 0.1622, 0.936], ["Sr", 0.2565, 0.0969, 0.61], ["O", 0.0973, 0.5235, 0.8339], ["O", 0.9856, 0.7624, 0.516], ["O", 0.0493, 0.9884, 0.908], ["O", 0.6238, 0.7397, 0.4728], ["O", 0.2815, 0.9977, 0.5094], ["Sr", 0.414, 0.8982, 0.9082], ["Al", 0.0451, 0.6178, 0.7971], ["N", 0.8273, 0.6701, 0.5678], ["O", 0.7051, 0.4653, 0.5102], ["Al", 0.3235, 0.8689, 0.534], ["O", 0.3625, 0.3669, 0.6795], ["O", 0.5902, 0.585, 0.7582], ["Al", 0.9357, 0.1252, 0.6514], ["O", 0.1368, 0.8578, 0.4684], ["O", 0.77, 0.8554, 0.8282], ["O", 0.202, 0.6763, 0.8864], ["Sr", 0.6415, 0.1616, 0.661], ["N", 0.7597, 0.319, 0.9109], ["Sr", 0.6372, 0.1116, 0.8417], ["O", 0.7666, 0.5337, 0.641], ["O", 0.8431, 0.3013, 0.5104], ["Al", 0.8301, 0.4416, 0.4803], ["O", 0.8493, 0.336, 0.9871], ["O", 0.4796, 0.2436, 0.8528], ["O", 0.9874, 0.4249, 0.4704], ["O", 0.631, 0.2571, 0.552], ["O", 0.2442, 0.5151, 0.5781], ["Sr", 0.0413, 0.2574, 0.5041], ["O", 0.2529, 0.3315, 0.8237], ["Al", 0.1633, 0.7815, 0.8502], ["N", 0.5011, 0.9836, 0.4764], ["O", 0.0652, 0.7304, 0.9527], ["O", 0.1326, 0.0087, 0.7479], ["O", 0.9147, 0.2779, 0.6389], ["O", 0.5097, 0.4431, 0.8079], ["O", 0.8422, 0.131, 0.8546], ["N", 0.8968, 0.8914, 0.7648], ["Sr", 0.6528, 0.8718, 0.671], ["O", 0.2051, 0.7985, 0.5521], ["N", 0.9946, 0.2935, 0.8584], ["O", 0.1527, 0.4096, 0.892], ["O", 0.4988, 0.679, 0.9068], ["Al", 0.9715, 0.0205, 0.5736], ["O", 0.807, 0.0586, 0.6413], ["O", 0.017, 0.8144, 0.848], ["O", 0.4256, 0.1357, 0.6503], ["N", 0.0933, 0.63, 0.4497], ["O", 0.4365, 0.9832, 0.7829], ["O", 0.1411, 0.3236, 0.5695], ["Sr", 0.5323, 0.3271, 0.9125], ["O", 0.2046, 0.2328, 0.7243], ["N", 0.0143, 0.4599, 0.6132], ["Al", 0.0508, 0.534, 0.7213], ["Al", 0.769, 0.4744, 0.906], ["O", 0.9903, 0.8715, 0.5883], ["O", 0.168, 0.717, 0.802], ["O", 0.607, 0.637, 0.5779], ["O", 0.3782, 0.2818, 0.5975], ["N", 0.6145, 0.8868, 0.5429], ["O", 0.1143, 0.1187, 0.8374], ["Al", 0.2969, 0.3791, 0.5684], ["O", 0.029, 0.1189, 0.6066], ["O", 0.8068, 0.4095, 0.4319], ["O", 0.5813, 0.6586, 0.8331], ["Al", 0.2561, 0.169, 0.9461], ["O", 0.6045, 0.0346, 0.6065], ["Al", 0.1466, 0.9933, 0.4881], ["O", 0.6154, 0.8256, 0.9615], ["Al", 0.99, 0.0463, 0.9486], ["Al", 0.6836, 0.7714, 0.57], ["Al", 0.4104, 0.6456, 0.9475], ["O", 0.4227, 0.8745, 0.6639], ["Al", 0.3471, 0.3597, 0.4866], ["O", 0.3861, 0.6228, 0.6582], ["Al", 0.6543, 0.7841, 0.8532], ["O", 0.94, 0.6885, 0.6439], ["O", 0.3164, 0.0324, 0.9513], ["Al", 0.4291, 0.2846, 0.6455], ["N", 0.7509, 0.8401, 0.6118], ["O", 0.5672, 0.3349, 0.6475], ["Al", 0.8965, 0.7357, 0.7458], ["O", 0.2348, 0.911, 0.8628], ["N", 0.2798, 0.5574, 0.9449], ["N", 0.8998, 0.6657, 0.7942], ["O", 0.3418, 0.2092, 0.4738], ["O", 0.6598, 0.1419, 0.4441], ["O", 0.8317, 0.0425, 0.5623]]}, "definitions": "The barrier for holes is the channel's valence edge less the insulator's, and that for electrons is the insulator's conduction edge less the channel's. By our own rule, the glass's valence edge passes over one filled level for every 20 anions, which in oxides usually puts it 0.2 to 0.7 eV under the highest, and with nitrogen can put it further. Its conduction edge passes over up to as many empty levels that are spread over fewer than ten atoms.", "run_times": ["r²SCAN and HSE06 on the channel's crystal in our DFT code (8 atoms): 28 s on 16 vCPUs (AMD EPYC).", "melt, quench and vibrations of the glass with PET-MAD, 6 runs (125 atoms): 2,870 to 3,798 s each on 4 vCPUs (AMD EPYC).", "r²SCAN relaxation of the glass in our DFT code, 6 runs (125 atoms): 158 to 760 s each on 16 vCPUs (AMD EPYC, Intel Xeon).", "levels of the glass in our DFT code, once with HSE06 and twice with dielectric-dependent PBE0, 6 runs (125 atoms): 199 to 516 s each on 16 vCPUs (AMD EPYC, Intel Xeon).", "melt and quench of the insulator on the channel with PET-MAD, 10 runs (269 atoms): 1,172 to 1,693 s each on 16 vCPUs (AMD EPYC, Intel Xeon).", "r²SCAN relaxation of the stack in our DFT code, 10 runs (269 atoms): 198 to 366 s each on 16 vCPUs (AMD EPYC, Intel Xeon)."]}